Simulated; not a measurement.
{"formula": "TbRhGe2", "space_group": "Immm", "property": "optical response and colour of a metal", "method": {"name": "r²SCAN", "program": "our DFT code", "known_error": "In our tests on 21 metals, its reflectance near 633 nm missed the measured one by 4 percentage points in the median, but by 19 to 28 in copper, TiN and AuAl₂, and in an earlier test by 38 in VN."}, "notes": ["The spectrum is that of independent particles, without local fields or spin–orbit coupling. The free electrons' damping isn't calculated, but taken as 0.1 eV. The transitions between bands are smeared by 0.1 eV, and their lifetimes, which would smooth peaks and dips, are left out.", "A reflectance is a flat surface's at normal incidence, and the colour is that of its mirror reflection in daylight. They and ε are means over polarisations. The film is free-standing and has that mean ε, and the sunlight is AM1.5G. The sphere is far smaller than the wavelength, and a value for a range is a mean over photon energy.", "The 4f electrons of Tb are held in the core, so every transition from or to them is missing.", "The lowest plasmon is taken as the first energy at which ε₁ rises through zero with an ε₂ under 2, or under 5 if that zero is sharp. The strongest peak of energy loss can lie far higher. Over 8 eV ε₁ often grazes zero, so the plasmon can be many eV wide, and another zero could have counted. Its energy hasn't been tested against measurement.", "The remaining notes are on the crystal's structure and ground state.", "Tb is calculated as trivalent, with its 4f electrons held in the core, so their moment and levels are left out. Its PAW file is pslibrary's, regenerated with an added f projector that was set by agreement with VASP."], "caution": "The crystal's structure or ground state is in some doubt; see the notes after the results.", "values": {"unscreened_plasma_energy_of_free_electrons_eV": 3.25, "least_unscreened_plasma_energy_over_polarisations_eV": 1.91, "polarisation_of_plasmon_and_onset": "along a", "lowest_plasmon_eV": 16.94, "interband_onset_eV": null, "reflectance_percent": {"450 nm": 46, "550 nm": 45, "633 nm": 47, "650 nm": 47}, "permittivity_at_633_nm": {"ε1": 4.9, "ε2": 16}, "interband_ε2": {"0.5 eV": 46, "0.75 eV": 31, "1 eV": 26, "1.25 eV": 21, "1.5 eV": 19, "2 eV": 16, "3 eV": 12, "5 eV": 10}, "colour_CIELAB": {"L*": 74, "a*": -1, "b*": 0, "C*": 1}, "sunlight_absorbed_by_an_opaque_piece_percent": 49, "daylight_through_a_10_nm_film_percent": 27, "width_of_hyperbolic_range_eV": 0.0, "absorption_of_a_small_sphere_in_water_um2_per_um3": {"400 to 700 nm": 14, "700 to 1350 nm": 6.6}, "mean_interband_ε2_from_800_to_2500_nm": 27}, "structure": {"cell": {"a": 4.278, "b": 8.862, "c": 15.896}, "sites": [["Tb", "4g", 0, 0.2362, 0], ["Tb", "4i", 0, 0, 0.2063], ["Rh", "8l", 0, 0.2479, 0.3535], ["Ge", "4i", 0, 0, 0.4213], ["Ge", "4j", 0.5, 0, 0.0774], ["Ge", "8l", 0, 0.3461, 0.198]], "relaxed_in": "r²SCAN", "starting_structure": "a calculated one from the Open Quantum Materials Database"}, "ground_state": {"method": "r²SCAN", "program": "our DFT code", "energy_above_hull_meV_per_atom": 0, "magnetic_order_without_4f_moments": "none"}, "notes_on_the_results": {"notes": ["The free electrons' plasma energy is 3.25 eV (4.8 along a, 1.9 along b and 2.2 along c). The plasmon is given for light polarised along a, where the crystal conducts best. That polarisation's ε₁ first rises through zero at 1.32 eV, but with an ε₂ of 11 that is too damped to count as a plasmon. The lowest zero that is sharp, or has little loss, is the plasmon at 16.94 eV.", "For light polarised along a, the ε₂ of the transitions between bands is already over 1 at 0.3 eV, the lowest energy that is looked at, so no onset is given. A clear window, in which it stays under 1 just above the plasmon, is looked for only where the plasmon lies under 5 eV.", "At 633 nm, by axis, ε is 4.6 + 12i along a, 10 + 16i along b and 0.01 + 20i along c. Depending on the polarisation, it reflects 41% along a, 45% along b and 54% along c, a contrast of 13 points.", "The absorption of a small sphere of it in water has no strong, clear peak between 0.5 and 5 eV, but rises to 47 μm² per μm³ by 5 eV. The sphere's plasmon needs ε₁ near −3.5 and a small ε₂.", "From 0.3 eV, the lowest energy that is looked at, to 1.31 eV, ε₁ is negative for one polarisation and positive for another, and that is the widest of several such stretches. But to count as hyperbolic it has to be larger in size than ε₂ in both, and no such range is 0.05 eV wide. Within that stretch it comes nearest at 0.30 eV, where ε is −201 + 117i along a, 39 + 76i along b and 2.5 + 77i along c.", "The remaining notes are on the crystal's structure and ground state.", "Learned potentials relaxed some other structures of this formula and put them higher, and DFT didn't calculate them, so one may still be lower."]}, "run_times": {"this_property": ["Our DFT code, r²SCAN single point with independent-particle optics (16 atoms, 225 k-points, 242 bands, k·p interpolation between the k-points): 99 s on 16 vCPUs (AMD EPYC)."]}}